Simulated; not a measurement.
{"formula": "Li6Nb2O7", "space_group": "P-1", "property": "elastic stiffness", "method": {"name": "r²SCAN, from the stresses under strains of about 1% with the atoms relaxed, at 0 K", "program": "dft", "known_error": "In our tests of r²SCAN on semiconductors and insulators without moments, the bulk modulus was typically 6% from the measured one (167 crystals), and the shear modulus 4%, mostly too high (57)."}, "notes": ["The constants are the independent ones, in Voigt's notation, with x along a and y in the plane of a and b.", "The first three moduli are a polycrystal's, as Hill's means of Reuss's and Voigt's bounds, and they give the sound speeds and the Debye temperature. The hydrostatic bulk modulus is a single crystal's, in the limit of zero pressure. The minimum conductivity is Cahill's estimate of what vibrations alone would carry in the same solid fully disordered, at high temperature, and isn't the crystal's.", "An elastically stable crystal can still have unstable vibrations."], "caution": "The crystal's structure or ground state is in some doubt; see the notes after the results.", "structure": {"cell": {"a": 5.154, "b": 5.253, "c": 5.937, "alpha": 85.35, "beta": 70.21, "gamma": 76.77}, "sites": [["Li", "2i", 0.2507, 0.5789, 0.4518], ["Li", "2i", 0.2565, 0.1155, 0.1548], ["Li", "2i", 0.3135, 0.1348, 0.688], ["Nb", "2i", 0.2732, 0.6286, 0.9397], ["O", "1a", 0, 0, 0], ["O", "2i", 0.0015, 0.4837, 0.2298], ["O", "2i", 0.4698, 0.7561, 0.1458], ["O", "2i", 0.4877, 0.7522, 0.6389]], "relaxed_in": "r²SCAN", "starting_structure": "a calculated one from the Open Quantum Materials Database"}, "values": {"bulk_modulus_GPa": 103, "shear_modulus_GPa": 67.1, "young_modulus_GPa": 165, "poisson_ratio": 0.23, "elastically_stable": true, "elastic_constants_GPa": {"C11": 212, "C12": 62.5, "C13": 37.7, "C22": 254, "C23": 42.4, "C33": 216, "C44": 60.8, "C55": 39.4, "C66": 84.0, "C14": -6.8, "C15": -22.5, "C16": -14.4, "C24": -18.4, "C25": -11.0, "C26": -7.1, "C34": 5.2, "C35": -7.1, "C36": -12.6, "C45": -9.3, "C46": -5.0, "C56": 1.1}, "density_g_per_cm3": 3.83, "hydrostatic_bulk_modulus_GPa": 98.3, "bulk_modulus_bounds_GPa": [98.3, 108], "shear_modulus_bounds_GPa": [61.3, 72.8], "universal_anisotropy_index": 1.0, "bulk_over_shear_modulus": 1.53, "young_moduli_along_x_y_z_GPa": [181, 225, 203], "linear_compressibilities_along_x_y_z_per_TPa": [3.85, 2.72, 3.6], "longitudinal_sound_speed_km_per_s": 7.09, "transverse_sound_speed_km_per_s": 4.19, "mean_sound_speed_km_per_s": 4.64, "debye_temperature_K": 645, "minimum_lattice_thermal_conductivity_W_per_m_K": 1.9}, "ground_state": {"method": "r²SCAN", "program": "dft", "energy_above_hull_meV_per_atom": 66, "magnetic_order": "none"}, "notes_on_the_results": {"notes": ["The remaining notes are on the crystal's structure and ground state.", "In r²SCAN, a gap as narrow as this crystal's is often half the real one, or less."]}, "run_times": {"this_property": ["r²SCAN relaxation in a fixed cell for the elastic constants, 12 runs (15 atoms, 2,028 k-points): from 4.2 min (7 steps) to 7.2 min (11 steps) on 16 vCPUs (AMD EPYC), summing to 64 min."]}}